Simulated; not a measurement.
{"material": "amorphous In₁₄Sb₁₀Se₇₆", "family": "selector and phase-change alloys", "design": {"base": "Se", "second": "Sb", "second_percent": 10, "third": "In", "third_percent": 14, "fourth": null, "fourth_percent": 0}, "nominal_atomic_percent": {"In": 14.0, "Sb": 10.0, "Se": 76.0}, "method": "A learned potential (a NEP) made 4 melts of about 100 atoms at 1400 K. The DFT code then cooled them on r²SCAN+rVV10's own forces, from 1200 to 300 K at 14 K/ps under 0.3 GPa, at Γ, with large-core PAW datasets, a cutoff of 300 eV, a smearing of 0.15 eV, steps of 10 fs and a loose convergence of the electrons. It then relaxed the atoms and the volume at 0 K, with its usual datasets. The load was chosen to bring six trial glasses near their measured densities when a learned potential cooled them. So fast a quench leaves more disorder than a real glass has, and the composition may really crystallise or unmix. The DFT code calculated the cells in r²SCAN+rVV10 at Γ, without spin. A cell counts as relaxed if no force is over 0.15 eV/Å. A learned potential proposes how the ions follow a strain or a field, and directions in which it slides are pinned. That can leave one cell's modulus a fifth too high. The moduli are Voigt's averages, an upper bound. Neighbours are counted within 0.4 Å of the sum of their covalent radii but not across four-membered rings, and their means are over the atoms. The mean bond length averages each kind of bond's median. The formation energy is from the elements' crystals, in the same build and at the same cutoff but on their own k-meshes, with no correction. The electrons' responses are plain r²SCAN's. ε∞ and the Born charges are by perturbation theory, on a shifted 2×2×2 mesh. The spectrum is the DFT code's, of independent electrons on a 2×2×2 mesh, with the empty bands raised by HSE06's shift. Tauc's line is fitted where α is 100,000 to 400,000 per cm. The index is at 1550 nm, from that spectrum alone. The index leaves out the defects' absorption, below the Tauc gap or under 0.25 eV in r²SCAN. From that cut up to the foot of the range of Tauc's fit, or to 0.2 eV above the cut if that is higher, ε₂ is capped by a curve of Tauc's form, (1 − cut/E)², which is scaled to meet the spectrum there, so that ε₂ falls to zero with no step. That shape is a choice. The index's standard error holds the cut and the cap still. A nearly gapless cell's index can be a fifth from the others'. In plain r²SCAN the mean gap of the cells is 1.13 eV at Γ, but 1.06 eV on the spectrum's mesh, so a gap at Γ can overstate a cell's band gap.", "check_against_measurements": "None of these values has been checked against measurements.", "density_g_per_cm3": {"mean": 4.871, "standard_error": 0.014, "cells": 4}, "youngs_modulus_gpa": null, "refractive_index": {"mean": 2.822, "standard_error": 0.019, "cells": 4}, "static_dielectric_constant": {"mean": 14.698, "standard_error": 0.295, "cells": 4}, "tauc_gap_ev": {"mean": 1.484, "standard_error": 0.038, "cells": 4}, "mean_coordination": {"mean": 2.6, "standard_error": 0.014, "cells": 4}, "mean_bond_length_angstrom": {"mean": 2.554, "standard_error": 0.003, "cells": 4}, "formation_energy_ev_per_atom": {"mean": -0.2, "standard_error": 0.002, "cells": 4}, "reuss_lower_bound_on_youngs_modulus_gpa": null, "neighbours": {"In": {"Se": {"number": 4.25, "median_distance_angstrom": 2.643}}, "Sb": {"Se": {"number": 3.025, "median_distance_angstrom": 2.627}}, "Se": {"In": {"number": 0.783, "median_distance_angstrom": 2.643}, "Sb": {"number": 0.398, "median_distance_angstrom": 2.627}, "Se": {"number": 1.059, "median_distance_angstrom": 2.366}}}, "spectrum": {"note": "Near and below the gap it includes the defect states that so fast a quench leaves. There one cell's transition can dominate, and so coarse a mesh can exaggerate it.", "photon_energy_ev": [0.5, 1.0, 1.5, 2.0, 2.5, 3.0, 3.5, 4.0, 4.5], "epsilon_2": [0.0, 0.0, 0.19, 2.18, 5.194, 7.904, 9.157, 9.609, 9.123]}, "each_cells_hse06_gap_between_levels_at_gamma_ev": [1.466, 1.696, 1.753, 1.526], "hse06_shift_of_the_spectrum_ev": 0.496, "each_cells_refractive_index": [2.849, 2.838, 2.766, 2.835], "notes_on_the_results": {"why_null": "Values of youngs_modulus_gpa and reuss_lower_bound_on_youngs_modulus_gpa that aren't known to be sound are left out.", "remarks": ["HSE06's highest filled and lowest empty levels at Γ may be a defect's.", "HSE06's shift is how much further apart it puts the six levels on each side of the gap, on average, than r²SCAN does.", "Tauc's line is fitted to the cells' mean r²SCAN spectrum of independent electrons, raised by HSE06's shift, where α is 100,000 to 400,000 cm⁻¹.", "The cells that have a spectrum have a mean density of 4.871 g/cm³.", "The index depends on the place and the shape of its cut. With a linear ramp from 0.2 eV below the cut to 0.2 eV above it, in place of the cap, it would be 2.825."]}, "run_times": ["melt and quench on a learned NEP in LAMMPS, and an anneal on PET-MAD-S 1.6, of which only 4 hot melts are used here, 6 runs (100 atoms): 724 to 1,084 s each on 4 vCPUs (AMD EPYC, Intel Xeon).", "r²SCAN+rVV10 dynamics in the DFT code, for one of a quench's four stages, 16 runs (100 atoms): 198 to 290 s each on one H100.", "r²SCAN+rVV10 relaxation, 4 runs (100 atoms): 118 to 284 s each on 8 vCPUs (AMD EPYC, Intel Xeon).", "r²SCAN optical spectrum and HSE06 levels in the DFT code, 4 runs (100 atoms): 156 to 475 s each on 16 vCPUs (Intel Xeon).", "r²SCAN+rVV10 elastic constants in the DFT code, with the ions' moves proposed by the learned potential PET-MAD-S 1.6, 4 runs (100 atoms): 207 to 406 s each on 16 vCPUs (AMD EPYC, Intel Xeon).", "r²SCAN response to a field in the DFT code, 4 runs (100 atoms): 22 to 28 s each on one H100.", "r²SCAN+rVV10 force constants in the DFT code, along moves proposed by the learned potential PET-MAD-S 1.6, 4 runs (100 atoms): 148 to 191 s each on 16 vCPUs (AMD EPYC, Intel Xeon)."]}